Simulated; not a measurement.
{"formula": "CuInS2", "space_group": "I-42d", "property": "Bader charges", "method": {"name": "r²SCAN, with Bader's analysis of the density", "program": "our DFT code", "known_error": "In our tests on over 100 crystals, our DFT code's and VASP's mean charges of an element differed by 0.01 e in the median, and by about 0.3 e at most, in perchlorates, where our DFT code's match a calculation with all the electrons."}, "notes": ["A Bader charge is not an oxidation state: in a salt it's usually smaller, and in an alloy it also counts how the atoms share the space.", "Our own script averages the atoms' charges, and gives any maximum of the density on a bond between two like atoms of a non-metal or metalloid to those atoms.", "The remaining notes are on the crystal's structure and ground state.", "r²SCAN puts Cu's and Ag's filled d levels too high, so such a compound's gap is typically 0.6 to 1.1 eV too narrow, and can close."], "values": {"mean_charges_e": {"Cu": 0.53, "In": 1.3, "S": -0.92}, "mean_basin_volumes_Å3": {"Cu": 14.2, "In": 18.8, "S": 25.9}}, "structure": {"cell": {"a": 5.521, "c": 11.132}, "sites": [["Cu", "4a", 0, 0, 0], ["In", "4b", 0, 0, 0.5], ["S", "8d", 0.2217, 0.25, 0.125]], "relaxed_in": "r²SCAN", "starting_structure": "a measured one from the Crystallography Open Database"}, "ground_state": {"method": "r²SCAN", "program": "our DFT code", "energy_above_hull_meV_per_atom": 0, "magnetic_order": "none"}, "run_times": {"this_property": ["Our DFT code, r²SCAN single point with Bader charges (8 atoms, 245 k-points): 9 s on 4 vCPUs (AMD EPYC)."]}}